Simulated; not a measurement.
{"formula": "ZnPtF6", "space_group": "P-31c", "property": "refractive index and optical absorption", "method": {"name": "r²SCAN by independent particles, moved to HSE06's gap, without excitons, local fields, phonons or spin–orbit coupling", "program": "dft", "known_error": "In our tests on 54 crystals with direct gaps over 1.2 eV, it missed the refractive index measured below the gap by 3% on average, while Abbe numbers were about a quarter too high, and absorption near the edge was often only half the measured."}, "notes": ["If p, d or f levels of Pt form a band edge, spin–orbit coupling mixes them, which can brighten a weak or forbidden transition, though not one that parity forbids.", "If this gap lies between the filled and the empty d levels of Pt, excitations within that shell can absorb light far below it.", "The onsets share the error of HSE06's gap. We have no test on such crystals, and in our tests on nine compounds of Pd, Pt or Ir without moments, none an oxide, fluoride or chloride, HSE06 missed the measured gap by 0.3 eV on average, either way.", "The remaining notes are on the crystal's structure and ground state.", "In our tests on compounds of Rh, Ir, Pd, Pt or Au with oxygen or a halogen, the gap in r²SCAN was typically 30 to 50% narrower than HSE06's, which may itself be too wide.", "With spin–orbit coupling a gap in r²SCAN is usually too narrow, so it needn't be nearer the real one than the gap without."], "caution": "Some of these results are doubtful; see the notes after them.", "structure": {"cell": {"a": 4.908, "c": 9.3}, "sites": [["Zn", "2c", "1/3", "2/3", 0.25], ["Pt", "2b", 0, 0, 0], ["F", "12i", 0.0086, 0.3262, 0.1223]], "relaxed_in": "r²SCAN", "starting_structure": "a calculated one from the Alexandria database"}, "values": {"refractive_index_at_long_wavelengths": 1.73, "electronic_permittivity": 2.98, "refractive_index_at_589_nm": 1.76, "refractive_index_at_589_nm_by_polarisation": {"across c": 1.75, "along c": 1.77}, "birefringence_at_long_wavelengths": 0.021, "birefringence_at_589_nm": 0.024, "abbe_number": 34, "onset_of_direct_absorption_at_1_per_μm_eV": 4.58, "onset_above_band_gap_eV": 0.25, "onset_of_direct_absorption_at_10_per_μm_eV": 4.84, "direct_absorption_at_589_nm_per_μm": 0, "efficiency_of_an_ideal_solar_cell_0.5_μm_thick_by_direct_absorption_percent": 0.0}, "ground_state": {"method": "r²SCAN", "program": "dft", "energy_above_hull_meV_per_atom": 5, "magnetic_order": "none"}, "notes_on_the_results": {"notes": ["Every transition is moved up by 1.66 eV, which makes the least direct gap 4.35 eV, as in HSE06. That is also its band gap, to within 0.02 eV.", "The transition across r²SCAN's least direct gap, at M, is forbidden or nearly so: its Kane energy 2|p|²/m is under 0.01 eV. The first transition at that point whose mean Kane energy is 1 eV or more lies 2.05 eV higher.", "The polarisations' onsets lie close together: their spread, from where one reaches 1 per μm to where all do, is 0.01 eV.", "Up to 11 eV, the mean ε₂, smoothed by 0.1 eV, has peaks of 1.4 at 5.0 eV, 3.3 at 6.5 eV, 5.4 at 8.0 eV and 3.4 at 9.6 eV.", "Spin–orbit coupling, which is left out, narrows the least direct gap by 0.11 eV, and may move the onsets by as much.", "The remaining notes are on the crystal's structure and ground state.", "The crystal lies 5 meV per atom above another structure of this formula, a measured one (COD 1536605) in space group R-3."]}, "run_times": {"this_property": ["HSE06 single point with band energies (16 atoms, 75 k-points, bands at 5 k-points): 29 s on 16 vCPUs (AMD EPYC).", "r²SCAN single point with independent-particle optics (16 atoms, 108 k-points, 127 bands, k·p interpolation between the k-points): 33 s on 4 vCPUs (AMD EPYC).", "r²SCAN single point with independent-particle optics (16 atoms, 108 k-points, 1 k-point for the optics, 35 empty bands): 10 s on 4 vCPUs (AMD EPYC).", "Together these used 11 vCPU-minutes."]}}